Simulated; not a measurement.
{"formula": "Ti2Rh3In2", "space_group": "R-3m", "property": "electric field gradients and quadrupole couplings", "method": {"name": "r²SCAN", "program": "dft", "known_error": "In our tests on 74 crystals, 83 quadrupole couplings of various elements lay typically 10% from the measured ones, and within 25% four times in five, though small ones can be far off."}, "notes": ["The gradients are for atoms at rest. Vzz is the tensor's principal value of largest size. A coupling is the size of eQVzz/h, for the isotope's tabulated quadrupole moment Q (Stone, IAEA, INDC(NDS)-0833, 2021). A site's number counts its element's sites in the structure's order.", "Spin–orbit coupling is left out, which can move the gradients at and beside In. In our tests it moved some heavy elements' by next to nothing, and Bi's in Bi₂Se₃ by over half."], "caution": "Some of these results are doubtful; see the notes after them.", "structure": {"cell": {"a": 4.388, "c": 21.528}, "sites": [["Ti", "6c", 0, 0, 0.3792], ["Rh", "3a", 0, 0, 0], ["Rh", "6c", 0, 0, 0.2616], ["In", "6c", 0, 0, 0.1294]], "relaxed_in": "r²SCAN", "starting_structure": "a calculated one from the Alexandria database"}, "values": {"sites": {"Ti": {"Vzz_1e21_V_per_m2": 5.01, "asymmetry": 0.0, "isotope": "49Ti", "quadrupole_coupling_size_MHz": 29.9, "highest_NQR_line_MHz": 6.42}, "Rh1": {"Vzz_1e21_V_per_m2": -0.02}, "Rh2": {"Vzz_1e21_V_per_m2": 4.37, "asymmetry": 0.0}, "In": {"Vzz_1e21_V_per_m2": -7.01, "asymmetry": 0.0, "Vzz_axis": "along c (towards a neighbouring Rh)", "isotope": "115In", "quadrupole_coupling_size_MHz": 131, "highest_NQR_line_MHz": 21.8}}}, "ground_state": {"method": "r²SCAN", "program": "dft", "energy_above_hull_meV_per_atom": 0, "magnetic_order": "none"}, "notes_on_the_results": {"notes": ["By Löwdin's projections, In's p orbital along the axis of Vzz holds 0.84 electrons, and the two across it 0.74 each on average. These counts move charge from anions to cations, so they compare only between sites with like neighbours, and to about 0.03 electron. In our tests an imbalance of under 0.2 electron followed the gradient poorly.", "At Ti, Rh1 and Rh2, a coarser mesh of k-points may change the gradient by up to a quarter, or by 0.04 × 10²¹ V/m² where it is small.", "At Rh1 the asymmetry comes out as 0.00. Only Vzz is given as a value, and it shows only that the gradient is near zero, since in a metal so small a one may be mostly the k-mesh's noise."]}, "run_times": {"this_property": ["r²SCAN single point with electric field gradients (7 atoms, 4,000 k-points): 15 s on 16 vCPUs (AMD EPYC).", "r²SCAN single point with electric field gradients (7 atoms, 1,728 k-points): 26 s on 4 vCPUs (AMD EPYC).", "r²SCAN single point (7 atoms, 864 k-points): 20 s on 4 vCPUs (AMD EPYC).", "Together these used 7.1 vCPU-minutes."]}}